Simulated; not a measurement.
{"material": "amorphous La₅₈Sr₄₂ oxide", "nominal_atomic_percent": {"La": 25.33, "O": 56.33, "Sr": 18.34}, "how_its_cells_were_made": "The learned potential PET-MAD-S 1.6 cooled 6 melts of about 103 atoms (starting temperature 3800 to 4400 K) at 84 to 290 K/ps, with its pressure corrected to DFT's, to 45% of their starting temperature, and then to 300 K in a few ps. VASP, in r²SCAN+rVV10 without spin, then relaxed each glass's atoms and volume at 0 K. Springs kept the hot anions from pairing. So fast a quench leaves more disorder than a real glass has, and the composition may really crystallise or unmix.", "cell": "Number 1 of 6. One cell's values scatter about the glass's.", "atoms_in_the_cell": {"La": 26, "O": 58, "Sr": 19}, "structure": {"method": "A learned potential's quench, last relaxed in r²SCAN+rVV10 by our DFT code.", "cubic_cell_side_angstrom": 12.411, "positions_angstrom": {"La": [[10.87, 11.08, 2.19], [6.64, 8.44, 6.58], [5.74, 5.43, 0.49], [10.99, 8.04, 11.81], [1.2, 11.6, 12.13], [1.53, 5.64, 0.07], [5.71, 2.21, 3.66], [4.56, 8.69, 3.58], [9.2, 4.63, 10.94], [3.21, 5.18, 3.42], [3.55, 9.77, 7.72], [1.15, 8.64, 1.9], [0.92, 8.64, 5.58], [7.21, 5.73, 4.01], [6.04, 3.59, 7.0], [0.52, 11.99, 8.41], [7.43, 11.35, 3.83], [2.24, 2.67, 6.33], [9.79, 1.54, 8.97], [0.13, 4.85, 8.88], [11.84, 2.35, 11.71], [9.58, 10.46, 7.73], [3.24, 2.55, 0.78], [7.68, 8.51, 0.84], [3.52, 6.32, 7.05], [6.52, 6.45, 9.44]], "O": [[6.06, 7.36, 11.6], [0.45, 3.01, 5.0], [6.84, 8.11, 4.25], [5.14, 10.84, 3.31], [11.28, 9.84, 9.46], [2.32, 9.29, 3.83], [10.91, 3.45, 9.64], [4.3, 8.48, 5.89], [0.37, 12.21, 3.18], [8.25, 2.55, 7.57], [3.65, 7.08, 1.92], [1.12, 3.98, 10.92], [8.38, 11.95, 9.29], [2.17, 4.43, 7.76], [11.84, 0.51, 10.21], [8.74, 5.71, 9.03], [1.92, 6.37, 5.02], [11.89, 6.71, 10.1], [8.84, 9.83, 2.51], [6.74, 0.81, 5.23], [10.76, 0.16, 7.21], [10.92, 0.33, 0.59], [4.92, 5.02, 8.52], [3.71, 4.61, 12.05], [9.02, 9.38, 11.68], [11.32, 5.68, 7.08], [10.97, 9.14, 6.35], [6.05, 10.07, 0.07], [9.44, 6.52, 12.26], [5.3, 4.36, 2.61], [4.54, 1.31, 11.66], [1.33, 1.39, 0.37], [11.86, 9.22, 3.57], [2.76, 10.61, 1.04], [6.84, 6.03, 6.56], [2.11, 10.89, 9.86], [2.06, 1.29, 8.17], [5.3, 1.98, 8.55], [10.81, 3.37, 1.24], [4.18, 3.8, 5.44], [12.14, 6.83, 1.3], [1.82, 7.86, 11.9], [4.98, 8.04, 8.52], [9.68, 0.11, 3.72], [1.98, 7.91, 7.75], [1.79, 4.14, 2.04], [9.64, 5.95, 4.35], [12.12, 9.97, 0.41], [6.87, 4.42, 11.08], [3.7, 1.4, 2.74], [7.51, 3.57, 4.86], [8.11, 8.64, 8.42], [7.91, 10.49, 6.05], [5.22, 11.06, 8.59], [9.0, 2.09, 11.25], [7.56, 6.25, 1.83], [1.45, 10.78, 6.48], [6.9, 0.88, 2.17]], "Sr": [[10.14, 5.58, 1.92], [8.98, 1.74, 5.34], [6.7, 0.11, 7.48], [10.34, 7.5, 8.38], [4.05, 8.67, 12.2], [2.68, 11.67, 3.43], [0.22, 2.15, 2.68], [5.11, 11.96, 1.08], [9.07, 4.88, 6.79], [3.46, 3.63, 9.78], [12.12, 5.28, 4.94], [10.11, 11.4, 11.12], [6.88, 9.94, 10.15], [11.72, 11.56, 5.17], [6.63, 2.07, 10.65], [9.06, 1.64, 1.32], [1.01, 8.63, 9.79], [9.66, 8.44, 4.39], [3.81, 0.31, 9.58]]}}, "density": {"method": "The volume that VASP's r²SCAN+rVV10 gave after the learned potential's quench.", "known_error": "It was 4% from the measured density (root mean square) in 45 oxide glasses and dense films.", "g_per_cm3": 5.39}, "thermal_conductivity": {"method": "Calculated by the harmonic theory of Allen and Feldman, in r²SCAN+rVV10 without spin, by our plane-wave PAW DFT code. That relaxed the cell's atoms again at its volume, to 0.003 eV/Å, and found its force constants by perturbation theory, at 500 eV and Γ. They were interpolated to 4×4×4 wavevectors, with the long-ranged forces of the Born charges. A mode's diffusivity sums its couplings to the others by the heat flux, and we gave that sum's delta function a Gaussian's standard deviation of 0.7 meV, which is four spacings of the lower half of the modes. The modes have Bose–Einstein statistics, and the structure is frozen at every temperature. Anharmonicity, the long free paths of sound waves, any electrons' heat and a film's interfaces are left out.", "known_error": "It usually reads low, and it failed its check on films. For about 55 bulk oxide glasses at room temperature, it gave a median 0.8 of the measured value, and 0.65 to 1.1 for eight in ten. About a quarter of those were measured as diffusivities, which we multiplied by our own heat capacities. For 19 oxide and nitride films the median was 0.8 too, but that range was 0.5 to 1.6, and it predicted the changes between one laboratory's films no better than assuming none. In–Zn and In–Ga–Zn oxides read 0.45 to 0.75, and no oxide of Hf or Zr could be checked. Other temperatures are nearly unchecked, and the cold values can be much lower still, as Si₃N₄'s was at 100 K.", "cautions": ["Some of these results are doubtful; see the notes after them."], "at_300_k_w_per_m_k": 0.721, "along_x_y_and_z_at_300_k_w_per_m_k": [0.706, 0.77, 0.687], "by_temperature_w_per_m_k": {"100 K": 0.471, "150 K": 0.586, "200 K": 0.654, "250 K": 0.695, "300 K": 0.721, "400 K": 0.751, "500 K": 0.766, "600 K": 0.774}, "notes_on_the_results": {"cautions": ["In this cell, the Bragg reflections are near or over our limit for a glass, so there may be some crystalline order.", "In this cell, some interpolated modes away from Γ are imaginary, and are left out."]}}, "dielectric_response": {"method": "Perturbation theory in r²SCAN+rVV10 by our DFT code, on a shifted 2×2×2 mesh, with the ions' part from the harmonic modes at Γ. One soft mode can dominate that part in a cell.", "known_error": "These weren't themselves checked against measurements. In 356 oxide cells both constants were a median 2% above those of a method in VASP, whose static constant erred by about 25% against measured oxides. That one was 1.6 to 1.8 times too high for five of nine films with much La or Zr, and only 0.4 to 0.6 of the four highest measured constants, those of Nb₂O₅, SrTa₂O₆, LaLuO₃ and a bismuth borate.", "electronic_dielectric_constant": 3.87, "static_dielectric_constant": 23.3, "mean_born_charges_e": {"La": 3.89, "O": -2.53, "Sr": 2.41}}, "notes_on_the_results": {"remarks": ["3 of the 6 melts showed Bragg peaks at first, and ended amorphous only when cooled again, faster."]}, "run_times": ["r²SCAN+rVV10 relaxation, perturbation theory with a field and Allen–Feldman sums in our DFT code (103 atoms): 831 s on 16 vCPUs (AMD EPYC)."]}